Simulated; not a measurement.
{"formula": "ScPd2In3", "space_group": "Pmc2_1", "property": "optical response and colour of a metal", "method": {"name": "r²SCAN", "program": "dft", "known_error": "In our tests on 21 metals, its reflectance near 633 nm missed the measured one by 4 percentage points in the median, but by 19 to 28 in copper, TiN and AuAl₂, and in an earlier test by 38 in VN."}, "notes": ["The spectrum is that of independent particles, without local fields or spin–orbit coupling. The free electrons' damping isn't calculated, but taken as 0.1 eV. The transitions between bands are smeared by 0.1 eV, and their lifetimes, which would smooth peaks and dips, are left out.", "A reflectance is a flat surface's at normal incidence, and the colour is that of its mirror reflection in daylight. They and ε are means over polarisations. The film is free-standing and has that mean ε, and the sunlight is AM1.5G. The sphere is far smaller than the wavelength, and a value for a range is a mean over photon energy.", "The lowest plasmon is taken as the first energy at which ε₁ rises through zero with an ε₂ under 2, or under 5 if that zero is sharp. The strongest peak of energy loss can lie far higher. Over 8 eV ε₁ often grazes zero, so the plasmon can be many eV wide, and another zero could have counted. Its energy hasn't been tested against measurement."], "values": {"unscreened_plasma_energy_of_free_electrons_eV": 3.61, "least_unscreened_plasma_energy_over_polarisations_eV": 2.03, "polarisation_of_plasmon_and_onset": "along a", "lowest_plasmon_eV": 12.13, "interband_onset_eV": null, "reflectance_percent": {"450 nm": 61, "550 nm": 63, "633 nm": 65, "650 nm": 65}, "permittivity_at_633_nm": {"ε1": -8.7, "ε2": 26}, "interband_ε2": {"0.5 eV": 64, "0.75 eV": 56, "1 eV": 51, "1.25 eV": 44, "1.5 eV": 39, "2 eV": 25, "3 eV": 13, "5 eV": 6.8}, "plasmonic_quality_−ε1/ε2_at_633_nm": 0.34, "colour_CIELAB": {"L*": 84, "a*": 0, "b*": 2, "C*": 2}, "sunlight_absorbed_by_an_opaque_piece_percent": 35, "daylight_through_a_10_nm_film_percent": 19, "width_of_hyperbolic_range_eV": 0.04, "absorption_of_a_small_sphere_in_water_um2_per_um3": {"400 to 700 nm": 14, "700 to 1350 nm": 3.5}, "mean_interband_ε2_from_800_to_2500_nm": 50}, "structure": {"cell": {"a": 3.801, "b": 8.785, "c": 7.168}, "sites": [["Sc", "2a", 0, 0.0628, 0], ["Pd", "2a", 0, 0.4086, 0.2515], ["Pd", "2b", 0.5, 0.108, 0.7193], ["In", "2a", 0, 0.3078, 0.6151], ["In", "2b", 0.5, 0.1879, 0.317], ["In", "2b", 0.5, 0.394, 0.9545]], "relaxed_in": "r²SCAN", "starting_structure": "a calculated one from the Alexandria database"}, "ground_state": {"method": "r²SCAN", "program": "dft", "energy_above_hull_meV_per_atom": 59, "magnetic_order": "none"}, "notes_on_the_results": {"notes": ["The free electrons' plasma energy is 3.61 eV (5.1 along a, 2.0 along b and 3.0 along c). The plasmon is given for light polarised along a, where the crystal conducts best. With the transitions between bands, the lowest plasmon lies at 12.13 eV, where that polarisation's ε₁ rises through zero and ε₂, with the free electrons' part, is 1.0.", "For light polarised along a, the ε₂ of the transitions between bands is already over 1 at 0.3 eV, the lowest energy that is looked at, so no onset is given. A clear window, in which it stays under 1 just above the plasmon, is looked for only where the plasmon lies under 5 eV.", "At 633 nm, depending on the polarisation, it reflects 69% along a, 63% along b and 62% along c, a contrast of 7 points.", "The absorption of a small sphere of it in water has no strong, clear peak between 0.5 and 5 eV, but rises to 79 μm² per μm³ by 5 eV. The sphere's plasmon needs ε₁ near −3.5 and a small ε₂.", "From 0.3 eV, the lowest energy that is looked at, to 1.46 eV, ε₁ is negative for one polarisation and positive for another. But to count as hyperbolic it has to be larger in size than ε₂ in both, and no such range is 0.05 eV wide. Within that stretch it comes nearest at 0.34 eV, where ε is −151 + 124i along a, 60 + 59i along b and 0.14 + 99i along c."]}, "run_times": {"this_property": ["r²SCAN single point with independent-particle optics (12 atoms, 270 k-points, 135-point k-mesh for the optics, 187 bands, k·p interpolation between the k-points): 5.7 min on 4 vCPUs (Intel Xeon)."]}}